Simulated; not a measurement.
{"formula": "Li4GaSbO6", "space_group": "C2", "property": "electric field gradients and quadrupole couplings", "method": {"name": "r²SCAN", "program": "dft", "known_error": "In our tests on 74 crystals, 83 quadrupole couplings of various elements lay typically 10% from the measured ones, and within 25% four times in five, though small ones can be far off."}, "notes": ["The gradients are for atoms at rest. Vzz is the tensor's principal value of largest size. A coupling is the size of eQVzz/h, for the isotope's tabulated quadrupole moment Q (Stone, IAEA, INDC(NDS)-0833, 2021). A site's number counts its element's sites in the structure's order.", "Spin–orbit coupling is left out, which can move the gradients at and beside Sb. In our tests it moved some heavy elements' by next to nothing, and Bi's in Bi₂Se₃ by over half.", "The remaining notes are on the crystal's structure and ground state.", "The gap in r²SCAN is typically 20 to 30% too narrow, by our tests."], "caution": "Some of these results are doubtful; see the notes after them.", "structure": {"cell": {"a": 5.128, "b": 8.858, "c": 5.135, "beta": 109.62}, "sites": [["Li", "2a", 0, 0, 0], ["Li", "2a", 0, 0.3191, 0], ["Li", "2a", 0, 0.6714, 0], ["Li", "2b", 0, 0.1612, 0.5], ["Ga", "2b", 0, 0.8294, 0.5], ["Sb", "2b", 0, 0.4948, 0.5], ["O", "4c", 0.222, 0.6611, 0.7324], ["O", "4c", 0.2447, 0.4848, 0.2722], ["O", "4c", 0.2466, 0.8392, 0.2697]], "relaxed_in": "r²SCAN", "starting_structure": "a calculated one from the Open Quantum Materials Database"}, "values": {"sites": {"Li1": {"Vzz_1e21_V_per_m2": 0.073, "asymmetry": 0.84, "isotope": "7Li", "quadrupole_coupling_size_MHz": 0.071, "highest_NQR_line_MHz": 0.039}, "Li2": {"Vzz_1e21_V_per_m2": 0.06, "asymmetry": 0.2, "isotope": "7Li", "quadrupole_coupling_size_MHz": 0.058, "highest_NQR_line_MHz": 0.029}, "Li3": {"Vzz_1e21_V_per_m2": -0.117, "asymmetry": 0.23, "isotope": "7Li", "quadrupole_coupling_size_MHz": 0.113, "highest_NQR_line_MHz": 0.057}, "Li4": {"Vzz_1e21_V_per_m2": -0.032, "asymmetry": 0.82, "isotope": "7Li", "quadrupole_coupling_size_MHz": 0.031, "highest_NQR_line_MHz": 0.017}, "Ga": {"Vzz_1e21_V_per_m2": 1.21, "asymmetry": 0.02, "isotope": "69Ga", "quadrupole_coupling_size_MHz": 5.02, "highest_NQR_line_MHz": 2.51}, "Sb": {"Vzz_1e21_V_per_m2": 2.28, "asymmetry": 0.96, "Vzz_axis": "at 50° to its shortest bond (to O)", "isotope": "121Sb", "quadrupole_coupling_size_MHz": 29.9, "highest_NQR_line_MHz": 7.97}, "O1": {"Vzz_1e21_V_per_m2": 6.21, "asymmetry": 0.98, "isotope": "17O", "quadrupole_coupling_size_MHz": 3.85, "highest_NQR_line_MHz": 1.02}, "O2": {"Vzz_1e21_V_per_m2": 6.6, "asymmetry": 0.88, "isotope": "17O", "quadrupole_coupling_size_MHz": 4.09, "highest_NQR_line_MHz": 1.1}, "O3": {"Vzz_1e21_V_per_m2": 6.33, "asymmetry": 0.9, "isotope": "17O", "quadrupole_coupling_size_MHz": 3.92, "highest_NQR_line_MHz": 1.05}}}, "ground_state": {"method": "r²SCAN", "program": "dft", "energy_above_hull_meV_per_atom": 0, "magnetic_order": "none"}, "notes_on_the_results": {"notes": ["By Löwdin's projections, Sb's p orbital along the axis of Vzz holds 0.62 electrons, and the two across it 0.61 each on average. These counts move charge from anions to cations, so they compare only between sites with like neighbours, and to about 0.03 electron. In our tests an imbalance of under 0.2 electron followed the gradient poorly.", "Where the asymmetry is near 1, Vzz's sign and axis say little."]}, "run_times": {"this_property": ["r²SCAN single point with electric field gradients (12 atoms, 360 k-points): 30 s on 4 vCPUs (Intel Xeon).", "r²SCAN single point (12 atoms, 360 k-points): 29 s on 4 vCPUs (AMD EPYC).", "Together these used 3.9 vCPU-minutes."]}}